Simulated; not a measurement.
{"series": "Ions by the loss of X from HfBrX2, in the gas", "what_changes": "the ligand X", "about": "These values are gathered from the members' own records, and the series may have further members that aren't given here. A pair of members is compared in the methods that have both. The methods disagree on it if two put it in opposite orders, each by more than any stated margin, and it's otherwise too close to tell if one is within that margin. Signs are counted likewise. A percentage is null where the mean size is within the margin. Agreement between methods doesn't show that they're right.", "quantities": [{"quantity": "the threshold at 0 K of dissociative attachment, with the electron on what is lost, in eV", "methods_and_checks": ["A threshold is the least energy that an electron has to bring for the parts at rest, with no barrier or resonance calculated, and a negative one means that the step gives out energy. Single points in PySCF, in a triple-zeta basis with diffuse functions (quadruple zeta for CCSD(T)), on ωB97X-D3(BJ) structures, with a shared spin–orbit shift and, unless the value is vertical, zero-point energy. A member may never have been made. Each ion has the lowest form that any start reached. Other isomers weren't searched for, and may lie lower. Thresholds of attachment aren't checked against measurements."], "members": [{"member": "e⁻ + HfCp2Br → HfCpBr + Cp⁻ (X = Cp)", "note": "The methods disagree on the spin of HfCpBr: the triplet is lower in r²SCAN-D4, by up to 0.04 eV. The relaxed HfCpBr is taken as the singlet in every method. In ωB97M-V, HfCpBr is a mixture of spins (⟨S²⟩ is 0.48, against 0.00 for a pure singlet), and no energy is corrected for that.", "ωB97M-V": 2.78, "PBE0-D3(BJ)": 2.85, "r²SCAN-D4": 2.83, "B2GP-PLYP-D3(BJ)": 2.96}, {"member": "e⁻ + HfCl2Br → HfClBr + Cl⁻ (X = Cl)", "note": "In ωB97M-V, HfClBr is a mixture of spins (⟨S²⟩ is 0.17, against 0.00 for a pure singlet), and no energy is corrected for that.", "ωB97M-V": 1.46, "PBE0-D3(BJ)": 1.71, "r²SCAN-D4": 1.84, "B2GP-PLYP-D3(BJ)": 1.7, "CCSD(T)": 1.58}, {"member": "e⁻ + HfBr(NMe2)2 → HfBr(NMe2) + NMe2⁻ (X = NMe2, dimethylamido)", "ωB97M-V": 3.36, "PBE0-D3(BJ)": 3.52, "r²SCAN-D4": 3.57, "B2GP-PLYP-D3(BJ)": 3.49}], "agreement": {"margin": 0.05, "all methods": {"on_each_member's_sign": {"agree": 3, "disagree": 0}, "on_each_pair's_order": {"agree": 3, "disagree": 0}}, "PBE0-D3(BJ) against ωB97M-V": {"on_each_member's_sign": {"agree": 3, "disagree": 0}, "on_each_pair's_order": {"agree": 3, "disagree": 0}, "mean_difference": 0.16, "mean_absolute_difference_as_percent_of_the_mean_size": 6.3, "mean_absolute_difference_in_changes_between_members_as_percent_of_their_mean_size": 9.5}, "r²SCAN-D4 against ωB97M-V": {"on_each_member's_sign": {"agree": 3, "disagree": 0}, "on_each_pair's_order": {"agree": 3, "disagree": 0}, "mean_difference": 0.213, "mean_absolute_difference_as_percent_of_the_mean_size": 8.4, "mean_absolute_difference_in_changes_between_members_as_percent_of_their_mean_size": 17.4}, "B2GP-PLYP-D3(BJ) against ωB97M-V": {"on_each_member's_sign": {"agree": 3, "disagree": 0}, "on_each_pair's_order": {"agree": 3, "disagree": 0}, "mean_difference": 0.183, "mean_absolute_difference_as_percent_of_the_mean_size": 7.2, "mean_absolute_difference_in_changes_between_members_as_percent_of_their_mean_size": 5.8}}}, {"quantity": "the threshold at 0 K of dissociative ionisation, in eV", "methods_and_checks": ["A threshold is the least energy that an electron has to bring for the parts at rest, with no barrier or resonance calculated, and a negative one means that the step gives out energy. Single points in PySCF, in a triple-zeta basis with diffuse functions (quadruple zeta for CCSD(T)), on ωB97X-D3(BJ) structures, with a shared spin–orbit shift and, unless the value is vertical, zero-point energy. A member may never have been made. Each ion has the lowest form that any start reached. Other isomers weren't searched for, and may lie lower. The check that follows covers only the members that are marked as within it. On 16 measured thresholds of dissociative ionisation (of halomethanes, three hydrides and three carbonyls), ωB97M-V is off by a mean of 0.25 eV (2.1%), which passes the limit of 3% that was set beforehand, as do its trends."], "members": [{"member": "e⁻ + HfCp2Br → HfCpBr⁺ + Cp + 2 e⁻ (X = Cp)", "ωB97M-V": 11.09, "PBE0-D3(BJ)": 10.96, "r²SCAN-D4": 10.91, "B2GP-PLYP-D3(BJ)": 11.21}, {"member": "e⁻ + HfCl2Br → HfClBr⁺ + Cl + 2 e⁻ (X = Cl)", "ωB97M-V": 12.66, "PBE0-D3(BJ)": 12.58, "r²SCAN-D4": 12.7, "B2GP-PLYP-D3(BJ)": 12.6, "CCSD(T)": 12.66}, {"member": "e⁻ + HfBr(NMe2)2 → HfBr(NMe2)⁺ + NMe2 + 2 e⁻ (X = NMe2, dimethylamido)", "ωB97M-V": 10.44, "PBE0-D3(BJ)": 10.3, "r²SCAN-D4": 10.29, "B2GP-PLYP-D3(BJ)": 10.4}], "agreement": {"margin": 0.05, "all methods": {"on_each_member's_sign": {"agree": 3, "disagree": 0}, "on_each_pair's_order": {"agree": 3, "disagree": 0}}, "PBE0-D3(BJ) against ωB97M-V": {"on_each_member's_sign": {"agree": 3, "disagree": 0}, "on_each_pair's_order": {"agree": 3, "disagree": 0}, "mean_difference": -0.117, "mean_absolute_difference_as_percent_of_the_mean_size": 1.0, "mean_absolute_difference_in_changes_between_members_as_percent_of_their_mean_size": 2.7}, "r²SCAN-D4 against ωB97M-V": {"on_each_member's_sign": {"agree": 3, "disagree": 0}, "on_each_pair's_order": {"agree": 3, "disagree": 0}, "mean_difference": -0.0967, "mean_absolute_difference_as_percent_of_the_mean_size": 1.1, "mean_absolute_difference_in_changes_between_members_as_percent_of_their_mean_size": 9.9}, "B2GP-PLYP-D3(BJ) against ωB97M-V": {"on_each_member's_sign": {"agree": 3, "disagree": 0}, "on_each_pair's_order": {"agree": 3, "disagree": 0}, "mean_difference": 0.00667, "mean_absolute_difference_as_percent_of_the_mean_size": 0.6, "mean_absolute_difference_in_changes_between_members_as_percent_of_their_mean_size": 8.1}}}, {"quantity": "the threshold at 0 K of dissociative attachment, with the electron on what remains, in eV", "methods_and_checks": ["A threshold is the least energy that an electron has to bring for the parts at rest, with no barrier or resonance calculated, and a negative one means that the step gives out energy. Single points in PySCF, in a triple-zeta basis with diffuse functions (quadruple zeta for CCSD(T)), on ωB97X-D3(BJ) structures, with a shared spin–orbit shift and, unless the value is vertical, zero-point energy. A member may never have been made. Each ion has the lowest form that any start reached. Other isomers weren't searched for, and may lie lower. Thresholds of attachment aren't checked against measurements."], "members": [{"member": "e⁻ + HfCp2Br → HfCpBr⁻ + Cp (X = Cp)", "ωB97M-V": 3.91, "PBE0-D3(BJ)": 3.91, "r²SCAN-D4": 3.79, "B2GP-PLYP-D3(BJ)": 4.04}, {"member": "e⁻ + HfCl2Br → HfClBr⁻ + Cl (X = Cl)", "ωB97M-V": 3.74, "PBE0-D3(BJ)": 3.92, "r²SCAN-D4": 4.14, "B2GP-PLYP-D3(BJ)": 3.81, "CCSD(T)": 3.71}, {"member": "e⁻ + HfBr(NMe2)2 → HfBr(NMe2)⁻ + NMe2 (X = NMe2, dimethylamido)", "ωB97M-V": 3.18, "PBE0-D3(BJ)": 3.25, "r²SCAN-D4": 3.31, "B2GP-PLYP-D3(BJ)": 3.31}], "agreement": {"margin": 0.05, "all methods": {"on_each_member's_sign": {"agree": 3, "disagree": 0}, "on_each_pair's_order": {"agree": 2, "disagree": 1}}, "PBE0-D3(BJ) against ωB97M-V": {"on_each_member's_sign": {"agree": 3, "disagree": 0}, "on_each_pair's_order": {"agree": 2, "disagree": 0, "too_close_to_tell": 1}, "mean_difference": 0.0833, "mean_absolute_difference_as_percent_of_the_mean_size": 2.3, "mean_absolute_difference_in_changes_between_members_as_percent_of_their_mean_size": 24.7}, "r²SCAN-D4 against ωB97M-V": {"on_each_member's_sign": {"agree": 3, "disagree": 0}, "on_each_pair's_order": {"agree": 2, "disagree": 1}, "mean_difference": 0.137, "mean_absolute_difference_as_percent_of_the_mean_size": 6.0, "mean_absolute_difference_in_changes_between_members_as_percent_of_their_mean_size": 71.2}, "B2GP-PLYP-D3(BJ) against ωB97M-V": {"on_each_member's_sign": {"agree": 3, "disagree": 0}, "on_each_pair's_order": {"agree": 3, "disagree": 0}, "mean_difference": 0.11, "mean_absolute_difference_as_percent_of_the_mean_size": 3.0, "mean_absolute_difference_in_changes_between_members_as_percent_of_their_mean_size": 8.2}}}]}